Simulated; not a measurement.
{"formula": "SiO2", "space_group": "P3_221", "property": "point defect", "of": {"defect": "interstitial Ar"}, "method": {"name": "r²SCAN supercell at one k-point, searched from several starting structures in PBEsol, corrected for its size, and set against HSE06's band edges", "program": "VASP 6.6.1, with our DFT code for the band edges and the permittivity, and pydefect 0.10.1 for the correction", "known_error": "This sort of defect wasn't checked systematically, but donors' levels deeper than 0.1 eV were 0.4 eV from measured ones on average, and anion vacancies' 0.6 eV; formation energies were 0.5 eV off for Schottky and Frenkel pairs, nearly all in halides, and a like calculation of neutral oxygen vacancies was 0.8 eV off."}, "notes": ["Charges from +2 to −2 were calculated, in a supercell of 72 atoms whose images lie 9.8 Å apart. There, at one mean-value k-point, away from Γ, VASP relaxed 14 defect structures with PBEsol, and then, with r²SCAN, the best at each charge that the defect held. A relaxation stops, often at its first step in the second functional, once it is predicted to gain under 4 meV more in the first or 8 meV in the second, and that gain is counted. One that runs out of steps may have up to 50 meV left. The size correction (after Kumagai and Oba) uses a static permittivity of 4.4 to 4.6 by axis.", "Only its likeliest places were calculated, so a lower one may have been missed. Only the nearest neighbours are listed, so longer bonds may be left out.", "The remaining notes are on the crystal's structure and ground state.", "The gap in r²SCAN is typically 20 to 30% too narrow, by our tests."], "caution": "Some of these results are doubtful; see the notes after them.", "values": {"stable_charges": null, "transition_levels": null, "formation_energy_with_fermi_level_at_valence_band_top_eV": null, "formation_energy_with_fermi_level_in_mid_gap_eV": null}, "structure": {"cell": {"a": 4.923, "c": 5.418}, "sites": [["Si", "3a", 0.4693, 0, "2/3"], ["O", "6c", 0.1448, 0.7315, 0.5483]], "relaxed_in": "r²SCAN", "starting_structure": "a measured one from the Crystallography Open Database"}, "ground_state": {"method": "r²SCAN", "program": "our DFT code", "energy_above_hull_meV_per_atom": 0, "magnetic_order": "none"}, "notes_on_the_results": {"notes": ["The band edges are HSE06's, by our DFT code, 7.8 eV apart. Aligned by the mean electrostatic potential, HSE06's valence-band top lies 0.88 eV below r²SCAN's, and its conduction-band bottom 0.30 eV above r²SCAN's, whose gap is 6.60 eV with the supercell's settings. Unless it is said below, a deep level stays put while those edges move, so its depth changes by that edge's shift.", "The defect's levels aren't settled, since at a charge of +2 and −2 the whole cell rearranged. Started from the same rearrangement, the perfect supercell gains nothing that matters in PBEsol, so the rearrangement is the defect's own, and reaches too far for this cell.", "The study goes on without counting those runs of the defect, so none of the numbers below is settled. That leaves no calculated state at a charge of +2 and −2, though one there may be stable. It may lie far lower, so any formation energy below may be far too high, and any charge beyond those that were calculated is a guess. The states that are counted give no level in the gap.", "At a charge of 0, it has 8 O at 2.57 to 2.92 Å and 4 Si at 2.83 to 3.10 Å, and 2 O atoms have moved 0.8 Å away from it.", "Formation energy, not settled: 2.82 eV with the Fermi level in mid-gap (2.82 eV at the valence-band top and 2.82 eV at the conduction-band bottom), under the conditions of growth that favour the defect most, with a chemical potential, counted from the element at 0 K, of 0.00 eV for Ar, in equilibrium with elemental Ar.", "At a charge of +2, 0 and −2 at least one starting structure didn't settle, or rearranged the whole cell, and is left out.", "No functional gave this defect settled charges or levels, so there are none to compare.", "Across a series of dopants between the atoms in this crystal, r²SCAN and HSE06 agree on the trend of the levels that both give as values. Among 7 dopants, 26 pairs of those levels have the same charges and lie at least 5% of the gap apart in some functional, and both put 26 of these pairs in the same order. That leaves out any level that one of them doesn't settle, on which they may agree less. On whether a dopant can turn positive, negative, both or neither anywhere in the gap, they agree for 8 of the 8 whose stable charges both give. DD-RSH-CAM has too few of those levels to be compared."]}, "run_times": {"this_property": ["Our DFT code, r²SCAN single point (9 atoms, 5×5×5 k-mesh): 3 s on 4 vCPUs (AMD EPYC).", "Our DFT code, HSE06 single point with band energies (9 atoms, 4×4×4 k-mesh, bands at 3 k-points): 11 s on 16 vCPUs (AMD EPYC).", "Our DFT code, r²SCAN single point with band energies (9 atoms, 180 k-points, bands at 4 k-points): 4 s on 4 vCPUs (AMD EPYC).", "Our DFT code, r²SCAN DFPT Γ-point phonons, permittivity and Born charges with their ground state (9 atoms, 5×5×5 k-mesh, further k-points of its own for the field's response): 11 s on 16 vCPUs (AMD EPYC).", "pydefect, finite-size charge corrections, 10 runs: 2 s each on 4 vCPUs (AMD EPYC), summing to 20 s.", "Its runs, timed or not, include those on the perfect crystal, and any on an element, but not those behind its hull of competing phases."]}}